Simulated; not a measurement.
{"title": "Sc dissolved in Ni₂Al₃", "series": ["Guests in Ni₂Al₃, on the Al site", "Guests in Ni₂Al₃, on the Ni site", "Sc in intermetallic compounds, on a host atom's site"], "method": "Plane-wave PAW DFT in our DFT code, in a neutral periodic cell of the ideal crystal, of fixed size, at 0 K, with no zero-point energy or spin–orbit coupling. The learned potential PET-MAD-S 1.6 proposed starting structures, and gives none of the values. r²SCAN relaxed them with quicker settings: a 2×2×2 k-mesh, a smearing of 0.2 eV, coarser grids, larger cores for a host's late metals, and plane waves that fade out around 390 eV. r²SCAN's energies are single points at those structures, on a 6×6×6 mesh (interpolated from a coarser one) with that cutoff at 510 eV and a search for lower electronic and magnetic states, and are extrapolated from a smearing of 0.1 eV to none. PBEsol, RPBE and optB86b-vdW gave single points on the coarse mesh, with spin only where r²SCAN has moments and with those structures stretched to each one's own lattice, and take r²SCAN's correction for the mesh.", "definitions": "A solution energy is that of putting one guest atom in the crystal, and is positive where that costs energy. The guest comes from hexagonal close-packed Sc. A removed host atom goes to a reservoir at either of two limits. Each is where the host meets that pure element (face-centred cubic Ni; face-centred cubic Al) or, if that comes first, where the other element's vacancies cost nothing. Each method has its own limits, which are named as in r²SCAN. These are outer bounds, which ignore antisites, the host's other compounds and any that the guest would form. A relaxation volume is by how much the defect would swell the crystal at a fixed shape (which the bulk modulus also assumes), from the cell's pressure. The strain energy is roughly what that swelling would take off the solution energy, and hasn't been taken off. A route's highest saddle includes the making of any vacancy, and so is its activation energy in equilibrium, along its easiest direction. Routes and sites that aren't listed aren't compared, and may be lower.", "known_errors": "These solution energies haven't been checked against measurements. In compounds, activation energies were on average 51% off the measured ones, and 9 of 10 were too high. That misses our mark for the values. In tests, a final mesh 1.6 times as dense moved 9 solution energies by 0.03 eV on average (0.9% of their size, and 0.06 eV at most). Cells of twice the size moved 15 solution energies by 0.05 eV on average (1.4% of their size, and 0.19 eV at most). VASP in our DFT code's place moved 9 solution energies by 0.01 eV on average (0.3% of their size, and 0.03 eV at most).", "doubts": ["Some of these results are doubtful; see the notes after them."], "host": {"name": "Ni₂Al₃", "structure": "Ni₂Al₃ type", "space_group": "P-3m1 (164)", "r²SCAN lattice constants, Å": [4.005, 4.005, 4.869], "r²SCAN bulk modulus, GPa": 145, "supercell": "90 sites, at least 11.96 Å from their images", "formation energy, eV per atom": {"r²SCAN": -0.64, "PBEsol": -0.62, "RPBE": -0.6, "optB86b-vdW": -0.62}, "r²SCAN mean Bader charges, e": {"Ni": -2.75, "Al": 1.83}, "r²SCAN chemical potentials, in eV from the pure elements'": {"Ni-rich": {"Ni": 0.0, "Al": -1.06}, "Al-rich": {"Ni": -1.6, "Al": 0.0}}}, "sites": {"on the Ni site": {"solution energy, eV": {"against pure Ni": {"r²SCAN": 3.46, "PBEsol": 3.31, "RPBE": 3.11, "optB86b-vdW": 3.21}, "Ni-rich": {"r²SCAN": 3.46, "PBEsol": 3.31, "RPBE": 3.11, "optB86b-vdW": 3.21}, "Al-rich": {"r²SCAN": 1.86, "PBEsol": 1.76, "RPBE": 1.62, "optB86b-vdW": 1.66}}, "agreement": "r²SCAN, PBEsol, RPBE and optB86b-vdW put its value against pure Ni from 3.11 to 3.46 eV, a spread of 10% of r²SCAN's value.", "in r²SCAN": {"guest's nearest atoms' distances, Å": {"Al": [2.61, 2.61, 2.66, 2.67, 2.68, 2.79, 2.79, 2.8], "Ni": [2.68, 2.69, 2.71]}, "guest's Bader charge, e": 1.24, "guest's Bader volume, Å³": 11.2, "guest's moment, μB": 0.0, "relaxation volume, Å³": 18.2, "those distances in the perfect crystal, Å": {"Al": [2.42, 2.42, 2.42, 2.42, 2.44, 2.52, 2.52, 2.52], "Ni": [2.72, 2.72, 2.72]}, "guest's distance from the site, Å": 0.05, "largest move of a host atom, Å": 0.35, "strain energy of the fixed cell, eV": 0.12, "atoms around the guest (x y z from it, Å)": "Al 0.02 0.04 2.60; Al 0.02 0.03 -2.61; Al 0.01 -2.44 -1.07; Al -2.11 1.25 -1.05; Al 2.14 1.25 -1.03; Ni -1.97 -1.12 -1.43; Ni 1.99 -1.12 -1.43; Ni 0.01 2.31 -1.42; Al -2.25 -1.28 1.05; Al 2.26 -1.27 1.05; Al 0.02 2.59 1.05"}}, "on the Al site": {"solution energy, eV": {"against pure Al": {"r²SCAN": 0.76, "PBEsol": 0.69, "RPBE": 0.66, "optB86b-vdW": 0.62}, "Ni-rich": {"r²SCAN": -0.31, "PBEsol": -0.35, "RPBE": -0.33, "optB86b-vdW": -0.41}, "Al-rich": {"r²SCAN": 0.76, "PBEsol": 0.69, "RPBE": 0.66, "optB86b-vdW": 0.62}}, "agreement": "r²SCAN, PBEsol, RPBE and optB86b-vdW put its value against pure Al from 0.62 to 0.76 eV, a spread of 18% of r²SCAN's value.", "in r²SCAN": {"guest's nearest atoms' distances, Å": {"Ni": [2.49, 2.49, 2.5, 2.5, 2.5, 2.5], "Al": [2.93, 2.93, 2.93, 2.93, 2.93, 2.93]}, "guest's Bader charge, e": 1.49, "guest's Bader volume, Å³": 10.0, "guest's moment, μB": 0.0, "relaxation volume, Å³": 7.9, "those distances in the perfect crystal, Å": {"Ni": [2.42, 2.42, 2.42, 2.42, 2.42, 2.42], "Al": [2.88, 2.88, 2.88, 2.88, 2.88, 2.88]}, "guest's distance from the site, Å": 0.0, "largest move of a host atom, Å": 0.08, "strain energy of the fixed cell, eV": 0.02, "atoms around the guest (x y z from it, Å)": "Ni 0.00 -2.39 -0.72; Ni -2.07 1.20 -0.72; Ni 2.07 1.19 -0.73; Ni -2.07 -1.19 0.73; Ni 2.07 -1.19 0.73; Ni 0.00 2.39 0.73; Al -2.06 -1.18 -1.72; Al 2.05 -1.19 -1.72; Al 0.00 2.37 -1.72; Al 0.00 -2.37 1.72; Al 2.05 1.19 1.72; Al -2.05 1.19 1.72", "each Wyckoff site's energy over the lowest, with the quicker settings, eV": [["1a", 0.0], ["2d", 0.02]]}}}, "compared": {"Ni-rich": {"lowest of these sites": {"r²SCAN": "Al site", "PBEsol": "Al site", "RPBE": "Al site", "optB86b-vdW": "Al site"}, "each route's highest saddle over the guest on its lowest site, eV": {"by Ni vacancies": {"r²SCAN": 6.74, "PBEsol": 6.57, "RPBE": 6.17, "optB86b-vdW": 6.42}, "by Al vacancies": {"r²SCAN": 2.83, "PBEsol": 2.61, "RPBE": 2.35, "optB86b-vdW": 2.45}}, "lowest of these routes": {"r²SCAN": "by Al vacancies", "PBEsol": "by Al vacancies", "RPBE": "by Al vacancies", "optB86b-vdW": "by Al vacancies"}}, "Al-rich": {"lowest of these sites": {"r²SCAN": "Al site", "PBEsol": "Al site", "RPBE": "Al site", "optB86b-vdW": "Al site"}, "each route's highest saddle over the guest on its lowest site, or in a pair with a vacancy where that lies lower, eV": {"by Ni vacancies": {"r²SCAN": 2.56, "PBEsol": 2.43, "RPBE": 2.24, "optB86b-vdW": 2.31}, "by Al vacancies": {"r²SCAN": 3.97, "PBEsol": 3.64, "RPBE": 3.38, "optB86b-vdW": 3.48}}, "such a pair's depth under the lowest site, with its vacancy paid for and with no clusters, eV": {"on Ni sites": {"r²SCAN": 0.08, "PBEsol": -0.08, "RPBE": 0.03, "optB86b-vdW": -0.01}}, "lowest of these routes": {"r²SCAN": "by Ni vacancies", "PBEsol": "by Ni vacancies", "RPBE": "by Ni vacancies", "optB86b-vdW": "by Ni vacancies"}}}, "notes_on_the_results": {"doubts": ["In r²SCAN the guest and a vacancy on the Ni sites still attract by 0.41 eV when 4.15 Å apart. If that comes from the cell's size, that site's solution, binding and activation energies are off by up to as much.", "The route by Ni vacancies has doubts, which its own record lists.", "The route by Al vacancies has doubts, which its own record lists."]}, "run_times": ["r²SCAN relaxation of the perfect supercell, in our DFT code (90 atoms): 26 s on 16 vCPUs (AMD EPYC).", "r²SCAN single points at the full cutoff, on the fine mesh with a search for lower electronic states, and on the coarse mesh, in our DFT code, 3 runs (90 atoms): 25 to 28 s each on one H100.", "single points in PBEsol, RPBE, optB86b-vdW, in our DFT code, 3 runs (90 atoms): 9 to 11 s each on one H100.", "relaxations of a reference crystal or molecule in each functional, in our DFT code, 8 runs (1 to 5 atoms): 6 to 34 s each on 8 vCPUs (AMD EPYC, Intel Xeon).", "a search for single sites' forms with the learned potential PET-MAD-S 1.6, which only proposes structures, 2 runs (90 atoms): 87 to 107 s each on 4 vCPUs (AMD EPYC).", "r²SCAN relaxations of one site, in our DFT code, 2 runs (90 atoms): 39 to 63 s each on 8 vCPUs (AMD EPYC 9755)."]}